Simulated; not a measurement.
{"formula": "Al4C3", "space_group": "R-3m", "property": "point defect", "of": {"defect": "N on C's site", "site": ["C", "6c", 0, 0, 0.2168]}, "method": {"name": "DD-RSH-CAM supercell at one k-point, with the atoms held where r²SCAN left them after a search in PBEsol, and corrected for its size", "program": "VASP 6.6.1, with our DFT code for the band gap and the permittivities, and pydefect 0.10.1 for the correction", "known_error": "Seventeen donors' levels were 0.19 eV from measured ones on average, but the six deeper than 0.1 eV were 0.4 off and the worst 1.7."}, "notes": ["A DX centre isn't ruled out, since the search has missed that deep state of charge −1 in other such donors. Only the nearest neighbours are listed, so longer bonds may be left out.", "A shallow level's depth isn't the hybrid's own, since the model takes its mass and permittivity from the study in r²SCAN.", "The remaining notes are on the crystal's structure and ground state.", "The gap in r²SCAN is typically 20 to 30% too narrow, by our tests."], "caution": "Some of these results are doubtful; see the notes after them.", "values": {"host_band_gap_eV": 2.32, "stable_charges": [1, 0], "further_charges_may_be_stable": true, "transition_levels": [{"charges": "+1/0", "above_valence_band_eV": 2.3, "below_conduction_band_eV": 0.02, "kind": "shallow donor"}]}, "structure": {"cell": {"a": 3.337, "c": 24.948}, "sites": [["Al", "6c", 0, 0, 0.1301], ["Al", "6c", 0, 0, 0.2935], ["C", "3a", 0, 0, 0], ["C", "6c", 0, 0, 0.2168]], "relaxed_in": "r²SCAN", "starting_structure": "a measured one from the Crystallography Open Database"}, "ground_state": {"method": "r²SCAN", "program": "our DFT code", "energy_above_hull_meV_per_atom": 0, "magnetic_order": "none"}, "notes_on_the_results": {"notes": ["Charges from +1 to −1 were calculated, in a supercell of 63 atoms whose images lie 9.8 Å apart. There, at one k-point, VASP relaxed nine defect structures with PBEsol, and then, with r²SCAN, the best at each charge that the defect held. A relaxation stops, often at its first step in the second functional, once it is predicted to gain under 4 meV more in the first or 8 meV in the second, and that gain is counted. One that runs out of steps may have up to 50 meV left. The size correction (after Kumagai and Oba) uses a static permittivity of 15.3 to 17.1 by axis. Of two sites it is on the one that is lowest at a charge of +1, by 1.68 eV in PBEsol. Its other charges were started only there, and on another site its levels may differ.", "VASP then ran DD-RSH-CAM on two of the defect's structures and on the perfect cell, with the atoms held. Those are the states that were stable in r²SCAN or might become so, and the hybrid hasn't tested any other charge. The valence-band top is the perfect cell's highest level, moved by r²SCAN's step from its k-point to the true top, and the gap of 2.3 eV is DD-RSH-CAM's by our DFT code. DD-RSH-CAM's share of exact exchange falls from 100% at short range to 14% at long range, which is the inverse of the crystal's electronic permittivity, and is half way between at 0.4 Å.", "As the Fermi level rises through the gap, the defect's charge goes from +1 to 0. (+1/0) is shallow: no deeper state of its electron was found, and a hydrogen-like model with a calculated band mass of 0.36 free-electron masses binds it by roughly 0.019 eV. No negative state was found to be stable in the gap.", "Counting from the valence-band top, the study from r²SCAN's energies, in HSE06's gap of 2.2 eV, has (+1/0) shallow, about 0.019 eV from its own band's edge by a hydrogen-like model.", "At a charge of +1, it has 4 Al at 1.88 to 1.95 Å, where C had 5 Al at 1.91 to 2.16 Å.", "In DD-RSH-CAM some of the charge is in a band at a charge of 0, so that state is left out.", "These further numbers aren't settled. A state at a charge of 0 isn't counted, since some of the charge is in a band. If it is counted, then by DD-RSH-CAM's own states, at +1 and 0, (+1/0) lies 0.06 eV inside the conduction band. The energy of so spread an electron depends on the cell. At its one k-point, the perfect crystal's lowest empty level lies 0.56 eV above the conduction-band bottom, and the electron gains up to 0.28 eV by exchange with itself."]}, "run_times": {"this_property": ["Our DFT code, r²SCAN DFPT permittivity and Born charges with their ground state (7 atoms, 256 k-points, 256-point k-mesh for the field's response in a reduced basis): 16 s on 16 vCPUs (AMD EPYC).", "Our DFT code, RPA@r²SCAN dielectric matrix at one q-point with its ground state (7 atoms, 16 k-points, 720 empty bands, 150 eV screening cutoff): 12 s on 4 vCPUs (Intel Xeon).", "Our DFT code, DD-RSH-CAM single point (7 atoms, 121 k-points): 12 s on 16 vCPUs (Intel Xeon).", "Our DFT code, DD-RSH-CAM's screened stand-in single point with band energies (7 atoms, 121 k-points, bands at 3 k-points): 17 s on 16 vCPUs (Intel Xeon).", "Our DFT code, r²SCAN single point (7 atoms, 121 k-points): 3 s on 4 vCPUs (AMD EPYC).", "Our DFT code, HSE06 single point with band energies (7 atoms, 121 k-points, bands at 3 k-points): 17 s on 16 vCPUs (AMD EPYC).", "Our DFT code, r²SCAN single point with band energies (7 atoms, 432 k-points, bands at 4 k-points): 2 s on 4 vCPUs (AMD EPYC).", "Our DFT code, r²SCAN DFPT Γ-point phonons, permittivity and Born charges with their ground state (7 atoms, 256 k-points, 256-point k-mesh for the field's response in a reduced basis): 94 s on 16 vCPUs (Intel Xeon).", "pydefect, finite-size charge corrections, 9 runs: 2 to 4 s each on 4 vCPUs, summing to 22 s.", "Its runs, timed or not, include those on the perfect crystal, and the semilocal search for the defect's structures."]}}